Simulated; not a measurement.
{"formula": "Ag4CdGe2S7", "space_group": "Cc", "property": "Seebeck coefficient against doping and temperature", "of": {"carriers": "electrons"}, "method": {"name": "Boltzmann equation at a constant relaxation time, on r²SCAN's bands with spin–orbit coupling", "program": "The DFT code and BoltzTraP2 26.3.1", "known_error": "In our only tests with gaps over 1 eV in r²SCAN, on three oxides and TiCoSb, whose gaps reach 2.2 eV, it fell short of all 14 measured coefficients, typically by a third. Our checks add no k-points between the lines that a note describes, so a value can occasionally be off by several times what they show, above all where many bands cross near an edge, as in a supercell."}, "notes": ["Each mass is that of one parabolic band with as many electrons and the same conductivity or Seebeck coefficient.", "The values without an axis are for grains of all orientations side by side. In so low a symmetry the axes are the conductivity's principal ones, which are found anew at each doping and temperature.", "While one sign of carrier conducts, the coefficient depends on how the relaxation time changes with energy, and not on its length. The second set of values has scattering in proportion to the density of states, which in doped crystals missed measurements by more, nearly always falling short, and sometimes had the wrong sign.", "The highest power factor is sought among the dopings of 10¹⁷ to 10²¹ per cm³ that give the coefficient the carriers' own sign, and leave the Fermi level within 0.5 eV of the gap.", "Doping only moves the Fermi level in the static crystal's bands, which is crude at 10²¹ per cm³. Phonon drag and polarons are left out, and whether the crystal can be so doped or so heated isn't calculated.", "The remaining notes are on the crystal's structure and ground state.", "r²SCAN puts Cu's and Ag's filled d levels too high, so such a compound's gap is typically 0.6 to 1.1 eV too narrow, and can close."], "caution": "Some of these results are doubtful; see the notes after them.", "structure": {"cell": {"a": 17.568, "b": 6.834, "c": 10.588, "beta": 93.36}, "sites": [["Ag", "4a", 0, 0.1178, 0], ["Ag", "4a", 0.0683, 0.2998, 0.3547], ["Ag", "4a", 0.2182, 0.3148, 0.0744], ["Ag", "4a", 0.2752, 0.1703, 0.4543], ["Cd", "4a", 0.4275, 0.1697, 0.1657], ["Ge", "4a", 0.138, 0.1799, 0.711], ["Ge", "4a", 0.349, 0.3279, 0.7849], ["S", "4a", 0.046, 0.3245, 0.8143], ["S", "4a", 0.1098, 0.1252, 0.1656], ["S", "4a", 0.1636, 0.3421, 0.5412], ["S", "4a", 0.2445, 0.1722, 0.8571], ["S", "4a", 0.3185, 0.3591, 0.2557], ["S", "4a", 0.3895, 0.1852, 0.6127], ["S", "4a", 0.4398, 0.2917, 0.9379]], "relaxed_in": "r²SCAN", "starting_structure": "a calculated one from the Materials Project"}, "values": {"net_doping_per_cm3": [1e+18, 1e+19, 1e+20, 1e+21], "seebeck_coefficient_microvolt_per_K": {"300 K": [-274, -108, -30, null], "600 K": [-367, -182, -60, null], "900 K": [-424, -234, -87, null]}, "seebeck_coefficient_with_scattering_by_density_of_states_microvolt_per_K": {"300 K": [-225, -68, -6, null], "600 K": [-309, -128, -15, null], "900 K": [-361, -172, -29, null]}, "seebeck_coefficient_by_axis_microvolt_per_K": {"best conducting": {"300 K": [-275, -109, -31, null], "600 K": [-368, -183, -61, null], "900 K": [-426, -236, -89, null]}, "second": {"300 K": [-275, -109, -30, null], "600 K": [-367, -183, -60, null], "900 K": [-424, -235, -87, null]}, "third": {"300 K": [-274, -108, -29, null], "600 K": [-366, -181, -58, null], "900 K": [-422, -233, -84, null]}}, "conductivity_over_relaxation_time_1e18_per_ohm_m_s": {"300 K": [0.15, 1.4, 9.6, null], "600 K": [0.13, 1.3, 9.3, null], "900 K": [0.12, 1.2, 8.8, null]}, "conductivity_over_relaxation_time_by_axis_1e18_per_ohm_m_s": {"best conducting": {"300 K": [0.17, 1.6, 11, null], "600 K": [0.16, 1.5, 11, null], "900 K": [0.14, 1.4, 10, null]}, "second": {"300 K": [0.14, 1.3, 9.0, null], "600 K": [0.12, 1.2, 8.7, null], "900 K": [0.11, 1.1, 8.2, null]}, "third": {"300 K": [0.13, 1.2, 8.5, null], "600 K": [0.12, 1.1, 8.2, null], "900 K": [0.11, 1.0, 7.7, null]}}, "undoped_seebeck_coefficient_microvolt_per_K": {"600 K": -836, "900 K": -584}, "undoped_seebeck_coefficient_with_scattering_by_density_of_states_microvolt_per_K": {"600 K": -917, "900 K": -592}, "undoped_seebeck_coefficient_by_axis_microvolt_per_K": {"best conducting": {"600 K": -881, "900 K": -610}, "second": {"600 K": -832, "900 K": -575}, "third": {"600 K": -784, "900 K": -560}}, "undoped_conductivity_over_relaxation_time_1e18_per_ohm_m_s": {"600 K": 0.00012, "900 K": 0.0084}, "undoped_conductivity_over_relaxation_time_by_axis_1e18_per_ohm_m_s": {"best conducting": {"600 K": 0.00013, "900 K": 0.0096}, "second": {"600 K": 0.00011, "900 K": 0.0079}, "third": {"600 K": 0.00011, "900 K": 0.0076}}, "undoped_carriers_of_each_sign_per_cm3": {"600 K": 810000000000000.0, "900 K": 6.6e+16}, "fermi_level_above_the_conduction_band_bottom_eV": {"300 K": [-0.01, 0.08, 0.34, null], "600 K": [-0.09, 0.05, 0.33, null], "900 K": [-0.19, 0.01, 0.31, null]}, "conductivity_mass_in_electron_masses": {"300 K": [0.19, 0.21, 0.29, null], "600 K": [0.21, 0.22, 0.3, null], "900 K": [0.24, 0.24, 0.32, null]}, "seebeck_mass_in_electron_masses": {"300 K": [0.18, 0.18, 0.22, null], "600 K": [0.19, 0.19, 0.22, null], "900 K": [0.2, 0.2, 0.22, null]}, "highest_power_factor_over_relaxation_time_1e10_W_per_m_K2_s": {"300 K": 1.7, "600 K": 4.5, "900 K": 7.7}, "doping_at_that_power_factor_per_cm3": {"300 K": 7e+18, "600 K": 2e+19, "900 K": 4e+19}, "seebeck_coefficient_at_that_power_factor_microvolt_per_K": {"300 K": -134, "600 K": -138, "900 K": -144}, "gap_of_these_bands_eV": 1.14}, "ground_state": {"method": "r²SCAN", "program": "dft", "energy_above_hull_meV_per_atom": 4, "magnetic_order": "none"}, "notes_on_the_results": {"notes": ["The bands have a gap of 1.14 eV, against a gap of 1.15 eV without spin–orbit coupling.", "Within 0.3 eV of their bottom, the conduction bands have minima at Γ (one valley).", "The sums count the calculated bands' states within 1.2 eV of the band edges, with BoltzTraP2's limit on the Fermi function's argument (fd._FD_XMAX) set to 60. For the second set, our script finds the mean squared velocity at each energy in bins of 0.005 meV, on up to eight randomly shifted k-meshes.", "BoltzTraP2 interpolated the bands from 282 k-points that symmetry leaves distinct, and misses further points near the edges by about 2 meV. The crystal's lattice planes lie up to 10.6 Å apart, so each k-point near a band edge was put on a line of 12 across the zone, at right angles to those planes. As a check, the sums were repeated with lines of half as many, and with a Fourier series that is smoother from one line to the next, each time with other random shifts. That changes the given tables of Seebeck coefficients and conductivities by 3% or less, with a coefficient's size taken as at least 86 μV/K and at most 500.", "The undoped values hang on the gap, and the coefficient above all on the assumption that electrons and holes have the same relaxation time. At 600 and 900 K they hold only for a perfect crystal, since a real one's defects can outnumber so few carriers. At 300 K so few carriers cross the gap that they aren't given.", "A null Seebeck coefficient at one doping is where the Fermi level would lie over 0.5 eV beyond the gap, which wasn't calculated."]}, "run_times": {"this_property": ["r²SCAN+SOC single point with band energies, 3 runs (28 atoms, 24 k-points): from 53 s (bands at 5 k-points) to 3.7 min (bands at 95 k-points) on 16 vCPUs (AMD EPYC), summing to 6.7 min.", "r²SCAN+SOC single point with band energies, 2 runs (28 atoms, 24 k-points): 9.2 min (bands at 100 k-points) and 11 min (bands at 101 k-points) on 16 vCPUs (Intel Xeon).", "BoltzTraP2, band interpolation and Boltzmann transport, 3 runs (28 atoms, 30 bands): from 10 s to 14 s (both of those: 282 irreducible k-points) on 4 vCPUs (AMD EPYC), summing to 35 s.", "BoltzTraP2, band interpolation and search for valleys (28 atoms, 30 bands, 87 irreducible k-points): 3 s on 4 vCPUs (AMD EPYC).", "Together these used 7.1 vCPU-hours."]}}